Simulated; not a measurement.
{"formula": "Ti3Rh4In", "space_group": "Pmma", "property": "orbital make-up of the electronic states", "method": {"name": "r²SCAN, with Löwdin's projections of the states", "program": "our DFT code", "known_error": "In our tests on 61 crystals, our DFT code and VASP agreed within 0.05 eV on a centre and 1 point on a share nine times in ten, but another choice of orbitals often changes a share by 10 to 60% of itself, and typically moves a centre by 0.1 eV, or by 0.3 for an early metal's d and 0.7 for a metal's p."}, "notes": ["Our DFT code projects the states on free atoms' orbitals, made orthogonal by Löwdin's method, and our own script averages over energy, so counts and shares are approximate.", "A shell's centre is the mean energy of the middle 80% of its filled states, over all its element's atoms, and its marks are the means around their 10% and 90% points. Its count includes its share of the bonds, so a formally empty shell has one too.", "Energies are from the Fermi level, and states are counted down to −12 eV, or −17 for Ti 3d, In 5s and In 5p. A shell may have gaps between its marks, so its centre is a mean and needn't be a level. Weight in a distant band can pull a mark far out, and the centre too.", "Densities of states are of both spins, and are converged to about 5%, except beside narrow peaks and in dips. Those at the Fermi level are averaged over about 0.1 eV, so beside a steep edge they take in its tail.", "The rest of the states lies in shells that aren't named, such as most elements' outer s, or in no orbital, as between the atoms. Most metals' empty p shells aren't projected on, so their neighbours' counts and shares take in part of that weight.", "These states are calculated without spin–orbit coupling, which would split In 5p."], "caution": "The crystal's structure or ground state is in some doubt; see the notes after the results.", "structure": {"cell": {"a": 8.956, "b": 6.021, "c": 4.507}, "sites": [["Ti", "2a", 0, 0, 0], ["Ti", "2e", 0.25, 0, 0.4678], ["Ti", "2f", 0.25, 0.5, 0.4641], ["Rh", "4h", 0, 0.2369, 0.5], ["Rh", "4k", 0.25, 0.2394, 0.9512], ["In", "2b", 0, 0.5, 0]], "relaxed_in": "r²SCAN", "starting_structure": "a calculated one from the Alexandria database"}, "values": {"filled_shells": {"Ti 3d": {"electrons_per_atom": 2.7, "centre_eV": -2.77, "lower_mark_eV": -4.8, "upper_mark_eV": -0.4}, "Rh 4d": {"electrons_per_atom": 8.3, "centre_eV": -3.29, "lower_mark_eV": -4.8, "upper_mark_eV": -1.6}, "In 5s": {"electrons_per_atom": 1.1, "centre_eV": -7.06, "lower_mark_eV": -8.5, "upper_mark_eV": -2.2}, "In 5p": {"electrons_per_atom": 2.4, "centre_eV": -3.75, "lower_mark_eV": -5.8, "upper_mark_eV": -0.9}}, "states_at_the_fermi_level_per_eV_per_atom": 0.82, "mean_states_per_eV_per_atom_in_ranges_from_the_fermi_level": {"−1.5 to 0 eV": 0.46, "−0.3 to 0 eV": 0.75, "0 to 0.3 eV": 0.94, "0 to 1.5 eV": 1.4}, "shares_at_the_fermi_level_percent": {"Ti 3d": 53, "Rh 4d": 34, "In 5p": 4, "the rest": 9}, "states_at_the_fermi_level_per_eV_per_atom_of_its_element": {"Ti 3d": 1.15, "Rh 4d": 0.56, "In 5s": 0.026, "In 5p": 0.25}}, "ground_state": {"method": "r²SCAN", "program": "our DFT code", "energy_above_hull_meV_per_atom": 34, "magnetic_order": "none"}, "notes_on_the_results": {"notes": ["Within 1.5 eV of the Fermi level the density of states, per eV and atom and averaged over about 0.1 eV, is highest (1.68) at +0.95 eV. Within 1.5 eV of the Fermi level it is lowest (0.19) at −0.75 eV.", "The remaining notes are on the crystal's structure and ground state.", "Started from a learned potential's guess instead, DFT relaxes the crystal into another form, with space group P4/mmm and 15.14 Å³ per atom, which is 7 meV per atom lower.", "Another structure of this formula, one built by analogy with a form of Rh₄Zn₃In, in space group R-3m, lies 31 meV per atom below the crystal."]}, "run_times": {"this_property": ["Our DFT code, r²SCAN single point with density of states (16 atoms, 192 k-points, 1,320-point k-mesh for the density of states): 1.8 min on 16 vCPUs (Intel Xeon)."]}}